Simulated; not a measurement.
{"formula": "MgTiF6", "space_group": "Fm-3m", "property": "spin–orbit splittings at the band edges", "method": {"name": "r²SCAN with spin–orbit coupling", "program": "dft", "known_error": "In our tests on 11 semiconductors with no atom heavier than tellurium, r²SCAN's split-off energies were typically 5% under the measured ones (in Carrier and Wei, arXiv:cond-mat/0403409), while its gaps are usually too narrow, and its spin splittings have had only one test against measurement (Sakano et al., arXiv:1205.3005)."}, "notes": ["The bands, and so the gap, were made self-consistent with spin–orbit coupling, with no atom moved.", "The crystal has an inversion, which with time reversal keeps every level twofold, so no band's spins are split.", "The remaining notes are on the crystal's structure and ground state.", "The gap of a halide in r²SCAN is typically 25 to 35% too narrow, by our tests."], "structure": {"cell": {"a": 7.688}, "sites": [["Mg", "4a", 0, 0, 0], ["Ti", "4b", 0.5, 0.5, 0.5], ["F", "24e", 0.2571, 0, 0]], "relaxed_in": "r²SCAN", "starting_structure": "a calculated one from the Alexandria database"}, "values": {"r²SCAN_gap_without_the_coupling_eV": 5.19, "r²SCAN_gap_with_the_coupling_eV": 5.16, "valence_top_at": "Γ", "conduction_bottom_at": "Γ", "valence_split_off_energy_eV": 0.033, "valence_spin_splitting_meV": 0, "valence_spin_splitting_coefficient_α_eV_Å": 0, "conduction_split_off_energy_eV": 0.037, "conduction_spin_splitting_meV": 0, "conduction_spin_splitting_coefficient_α_eV_Å": 0}, "ground_state": {"method": "r²SCAN", "program": "dft", "energy_above_hull_meV_per_atom": 0, "magnetic_order": "none"}, "notes_on_the_results": {"notes": ["Without the coupling, the valence edge at Γ is a threefold level. With it, the edge there is fourfold, counting spins, and a twofold level lies 33 meV lower, which is the split-off energy.", "Without the coupling, the conduction edge at Γ is a threefold level. With it, the edge there is fourfold, counting spins, and a twofold level lies 37 meV higher, which is the split-off energy."]}, "run_times": {"this_property": ["r²SCAN+SOC single point with band energies (8 atoms, 5×5×5 k-mesh, with a search for the band edges over many further k-points): 6 s on 16 vCPUs (AMD EPYC)."]}}